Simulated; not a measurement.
{"formula": "Pb2V2O5(SeO3)2", "space_group": "P-1", "property": "refractive index and optical absorption", "method": {"name": "r²SCAN by independent particles, moved to HSE06's gap, without excitons, local fields, phonons or spin–orbit coupling", "program": "dft", "known_error": "In our tests on 54 crystals with direct gaps over 1.2 eV, it missed the refractive index measured below the gap by 3% on average, while Abbe numbers were about a quarter too high, and absorption near the edge was often only half the measured."}, "notes": ["If p, d or f levels of Pb form a band edge, spin–orbit coupling mixes them, which can brighten a weak or forbidden transition, though not one that parity forbids, and can shrink the spread between polarisations.", "The onsets share the error of HSE06's gap. In our tests on 25 oxides of early transition metals to which it gave 2 to 4 eV, HSE06 missed the measured gap, mostly an edge of absorption, by 0.4 eV on average, and was usually too wide.", "Coordinates of k are in the reciprocal axes of the conventional cell.", "The remaining notes are on the crystal's structure and ground state.", "In our tests on thirteen oxides of pentavalent V, the gap in r²SCAN was from 13% narrower than the measured one to 30% wider, and more often wider."], "structure": {"cell": {"a": 6.864, "b": 7.191, "c": 9.865, "alpha": 96.62, "beta": 93.55, "gamma": 95.54}, "sites": [["Pb", "2i", 0.1308, 0.4494, 0.2516], ["Pb", "2i", 0.1761, 0.1435, 0.8937], ["V", "2i", 0.333, 0.9433, 0.2474], ["V", "2i", 0.3403, 0.8387, 0.5507], ["Se", "2i", 0.3347, 0.661, 0.9525], ["Se", "2i", 0.3407, 0.4032, 0.5993], ["O", "2i", 0.119, 0.75, 0.9224], ["O", "2i", 0.1204, 0.7327, 0.532], ["O", "2i", 0.1345, 0.7827, 0.2253], ["O", "2i", 0.23, 0.3945, 0.7458], ["O", "2i", 0.2575, 0.1216, 0.1764], ["O", "2i", 0.2659, 0.471, 0.0364], ["O", "2i", 0.3328, 0.0226, 0.4328], ["O", "2i", 0.3666, 0.9745, 0.7078], ["O", "2i", 0.4472, 0.7008, 0.3709], ["O", "2i", 0.4512, 0.819, 0.0893], ["O", "2i", 0.4609, 0.6306, 0.6261]], "relaxed_in": "r²SCAN", "starting_structure": "a measured one from the Crystallography Open Database"}, "values": {"refractive_index_at_long_wavelengths": 2.2, "electronic_permittivity": 4.83, "refractive_index_at_589_nm": 2.29, "refractive_index_at_589_nm_by_polarisation": {"at 27° from a": 2.18, "at 22° from c": 2.3, "at 36° from b": 2.37}, "birefringence_at_long_wavelengths": 0.167, "birefringence_at_589_nm": 0.196, "abbe_number": 18, "onset_of_direct_absorption_at_1_per_μm_eV": 3.71, "onset_above_band_gap_eV": 0.05, "onset_of_direct_absorption_at_10_per_μm_eV": 3.91, "direct_absorption_at_589_nm_per_μm": 0, "efficiency_of_an_ideal_solar_cell_0.5_μm_thick_by_direct_absorption_percent": 0.5}, "ground_state": {"method": "r²SCAN", "program": "dft", "energy_above_hull_meV_per_atom": 0, "magnetic_order": "none"}, "notes_on_the_results": {"notes": ["Every transition is moved up by 1.00 eV, which makes the least direct gap 3.70 eV, as in HSE06. The band gap in HSE06 is 3.66 eV, and without phonons nothing is absorbed between the two.", "The transition across r²SCAN's least direct gap, at a point near k = (0.45, 0.34, −0.57), is weak: its Kane energy 2|p|²/m is 0.08 eV, as a mean over polarisations. The first transition at that point whose mean Kane energy is 1 eV or more lies 1.89 eV higher.", "Some polarisation reaches 1 per μm at 3.70 eV, and at 3.82 eV all of them do, a spread of 0.12 eV. The first polarisation lies at 11° from c and the last at 5° from a, 85° apart.", "Up to 11 eV, the mean ε₂, smoothed by 0.1 eV, has a peak of 6.4 at 7.3 eV."]}, "run_times": {"this_property": ["HSE06 single point with band energies (34 atoms, 24 k-points, bands at 7 k-points): 67 s on 32 vCPUs (Intel Xeon).", "r²SCAN single point with independent-particle optics, 2 runs (34 atoms, 36 k-points): 25 s (1 k-point for the optics, 74 empty bands) and 14 min (123 empty bands, k·p interpolation between the k-points) on 16 vCPUs.", "Together these used 4.5 vCPU-hours."]}}